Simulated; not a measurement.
{"formula": "SrCrFeP2", "space_group": "I-4m2", "property": "relaxed structure and formation energy", "method": {"name": "r²SCAN", "program": "dft", "known_error": "On magnetic metals in our tests, it missed measured formation enthalpies by 0.08 eV per atom and volumes by 2% on average. Its competing phases and elements may have used any of our builds. Put on one zero, their energies agreed within 0.13 meV per atom in nine of ten, but about one magnetic run in fifty ended in another state."}, "notes": ["A learned potential took the relaxation's first steps, and DFT finished it. No distortion of lower symmetry was looked for, except any that an order of spins or orbitals brings, so the crystal may be unstable against one.", "The hull is built from a list of measured and predicted phases of these elements, in the same method. Most of those were relaxed by a learned potential and then loosely by DFT, which in a few left the potential's cell as it was.", "In our tests the cohesive energies of 22 transition metals missed by 0.4 eV per atom on average, and a compound carries its elements' errors in proportion.", "The states at the Fermi level are averaged over about 0.1 eV.", "Our list of phases has no other structure of this formula, so none was compared.", "r²SCAN puts the magnetic metals Cr, Fe and Co too low in energy beside many of their compounds, so one that has been made can seem unstable, most of all where that element is among its competing phases. In our tests, the formation energies of CoSb, Co₂P, Zr₂Co, HfCo₂, FeGe, FeSi and Cr₃Si lay about 0.1 to 0.2 eV per atom above measured ones, but those of Pt's alloys with Cr or Fe (CrPt₃, FePt, FePt₃ and Fe₃Pt) lay about as far below.", "r²SCAN can give a metal moments that are too large, or that the real one lacks, and can choose the wrong order."], "values": {"formation_energy_eV_per_atom": -0.794, "energy_above_hull_meV_per_atom": 13, "cohesive_energy_eV_per_atom": 4.14, "band_gap_eV": 0.0, "states_at_fermi_level_per_eV_per_atom": 0.48, "unenhanced_sommerfeld_coefficient_mJ_per_K2_per_mol_of_atoms": 1.14, "density_g_per_cm3": 4.58, "volume_Å3_per_atom": 18.67, "magnetic_order": "ferrimagnetic", "kind_of_order_is_decided_in_this_method": true, "net_moment_μB_per_formula_unit": 0.0, "dimensions_of_bonding": 3, "is_polar": false, "nearest_neighbours_Å": {"Cr–P": 2.36, "Fe–P": 2.36, "Sr–P": 3.26}, "neighbours": {"Sr": "8 P at 3.26 Å [SrP₈ cube]", "Cr": "4 P at 2.36 Å and 4 Fe at 2.75 Å [CrP₄ tetrahedron]", "Fe": "4 P at 2.36 Å and 4 Cr at 2.75 Å [FeP₄ tetrahedron]", "P": "2 Cr at 2.36 Å, 2 Fe at 2.36 Å and 4 Sr at 3.26 Å"}, "shortest_distances_of_other_pairs_Å": {"Sr–Cr": 3.65, "Sr–Fe": 3.65, "Sr–Sr": 3.89, "Cr–Cr": 3.89, "Fe–Fe": 3.89}, "lowest_mixture_of_other_formulas": [{"formula": "CrFeP", "space_group": "Pnma", "share_of_atoms": 0.6, "formation_energy_eV_per_atom": -0.511, "structure_is_from": "the Materials Project"}, {"formula": "SrP", "space_group": "P-62m", "share_of_atoms": 0.4, "formation_energy_eV_per_atom": -1.251, "structure_is_from": "the Materials Project"}], "energy_above_that_mixture_meV_per_atom": 13}, "structure": {"cell": {"a": 3.888, "c": 12.352}, "sites": [["Sr", "2a", 0, 0, 0], ["Cr", "2c", 0, 0.5, 0.25], ["Fe", "2d", 0, 0.5, 0.75], ["P", "4e", 0, 0, 0.3584]], "relaxed_in": "r²SCAN", "before_relaxation": {"source": "a calculated one from the Alexandria database", "space_group": "I-4m2", "cell": {"a": 3.823, "c": 11.886}, "sites": [["Sr", "2a", 0, 0, 0], ["Cr", "2c", 0, 0.5, 0.25], ["Fe", "2d", 0, 0.5, 0.75], ["P", "4e", 0, 0, 0.3539]]}}, "notes_on_the_results": {"notes": ["Through its 8 P, Sr shares faces with 4 Sr, edges with 4 Sr, 4 Cr and 4 Fe, and corners with 8 Cr and 8 Fe. Through its 4 P, Cr shares edges with 4 Sr and 4 Fe, and corners with 8 Sr and 4 Cr (Cr–P–Cr 111°). Through its 4 P, Fe shares edges with 4 Sr and 4 Cr, and corners with 8 Sr and 4 Fe (Fe–P–Fe 111°).", "The formation energy is relative to fcc Sr (ferromagnetic in r²SCAN, unlike the real metal; the moments lower that metal by about 8 meV per Sr atom), antiferromagnetic bcc Cr, ferromagnetic bcc Fe and black P (measured enthalpies usually start from red P or else from white P, which lies higher)."]}, "run_times": {"relaxation_and_ground_state": ["The learned potential PET-OMat, first guess at the structure, which DFT may not use (5 atoms): 7 s on 4 vCPUs (AMD EPYC).", "r²SCAN single point, 26 runs: from 4 s (5 atoms, 400 k-points, light settings) to 24 s (10 atoms, 200 k-points, spin-polarised, light settings) on 4 vCPUs (AMD EPYC), summing to 5.3 min.", "r²SCAN single point, 3 runs (spin-polarised, light settings): from 9 s (10 atoms, 288 k-points) to 21 s (20 atoms, 128 k-points) on 16 vCPUs (AMD EPYC), summing to 40 s.", "r²SCAN relaxation, 3 runs (5 atoms, spin-polarised): from 22 s (512 k-points, 5 steps) to 24 s (400 k-points, 6 steps) on 4 vCPUs (AMD EPYC), summing to 68 s.", "r²SCAN relaxation (10 atoms, 196 k-points, spin-polarised, 6 steps): 17 s on 16 vCPUs (AMD EPYC).", "r²SCAN single point, 2 runs (spin-polarised, light settings): 14 s (5 atoms, 400 k-points) and 34 s (10 atoms, 196 k-points) on 4 vCPUs (AMD EPYC).", "r²SCAN single point with band energies (5 atoms, 972 k-points, bands at 210 k-points, spin-polarised): 15 s on 16 vCPUs (AMD EPYC).", "r²SCAN single point with band energies (5 atoms, 972 k-points, bands at 17 k-points, spin-polarised): 18 s on 4 vCPUs (AMD EPYC).", "Together these used 50 vCPU-minutes."]}}